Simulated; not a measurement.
{"formula": "Rb2MgGeTe4", "space_group": "I-42m", "property": "electric field gradients and quadrupole couplings", "method": {"name": "r²SCAN+rVV10", "program": "dft", "known_error": "In our tests on 74 crystals, 83 quadrupole couplings of various elements lay typically 10% from the measured ones, and within 25% four times in five, though small ones can be far off."}, "notes": ["The gradients are for atoms at rest. Vzz is the tensor's principal value of largest size. A coupling is the size of eQVzz/h, for the isotope's tabulated quadrupole moment Q (Stone, IAEA, INDC(NDS)-0833, 2021).", "Spin–orbit coupling is left out, which can move the gradients at and beside Te. In our tests it moved some heavy elements' by next to nothing, and Bi's in Bi₂Se₃ by over half.", "The remaining notes are on the crystal's structure and ground state.", "Without spin–orbit coupling, a narrow gap in r²SCAN+rVV10 of a compound of Sb, Te, Hg or Tl can be too wide as well as too narrow.", "With spin–orbit coupling a gap in r²SCAN+rVV10 is usually too narrow, so it needn't be nearer the real one than the gap without."], "structure": {"cell": {"a": 8.783, "c": 7.182}, "sites": [["Rb", "4c", 0, 0.5, 0], ["Mg", "2a", 0, 0, 0], ["Ge", "2b", 0, 0, 0.5], ["Te", "8i", 0.1643, 0.1643, 0.2723]], "relaxed_in": "r²SCAN+rVV10", "starting_structure": "a calculated one, made by putting other elements into a structure from the Materials Project or the Crystallography Open Database and relaxing it with the learned potential PET-OMat"}, "values": {"sites": {"Rb": {"Vzz_1e21_V_per_m2": 5.2, "asymmetry": 0.33, "isotope": "87Rb", "quadrupole_coupling_size_MHz": 16.8, "highest_NQR_line_MHz": 8.55}, "Mg": {"Vzz_1e21_V_per_m2": -0.66, "asymmetry": 0.0, "Vzz_axis": "along c", "isotope": "25Mg", "quadrupole_coupling_size_MHz": 3.19, "highest_NQR_line_MHz": 0.957}, "Ge": {"Vzz_1e21_V_per_m2": -0.39, "asymmetry": 0.0, "isotope": "73Ge", "quadrupole_coupling_size_MHz": 1.86, "highest_NQR_line_MHz": 0.31}, "Te": {"Vzz_1e21_V_per_m2": 54.9, "asymmetry": 0.29}}}, "ground_state": {"method": "r²SCAN+rVV10", "program": "dft", "energy_above_hull_meV_per_atom": 0, "magnetic_order": "none"}, "run_times": {"this_property": ["r²SCAN+rVV10 single point with electric field gradients (8 atoms, 144 k-points): 35 s on 4 vCPUs (Intel Xeon)."]}}